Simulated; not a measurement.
{"formula": "Ni5In3", "space_group": "Cmmm", "property": "Bader charges", "method": {"name": "r²SCAN, with Bader's analysis of the density", "program": "our DFT code", "known_error": "In our tests on over 100 crystals, our DFT code's and VASP's mean charges of an element differed by 0.01 e in the median, and by about 0.3 e at most, in perchlorates, where our DFT code's match a calculation with all the electrons."}, "notes": ["Sites are numbered by element in the order of the structure's list, and are given only where an element's atoms differ by 0.05 e or more.", "A Bader charge is not an oxidation state: in a salt it's usually smaller, and in an alloy it also counts how the atoms share the space.", "Our own script averages the atoms' charges, and gives any maximum of the density on a bond between two like atoms of a non-metal or metalloid to those atoms.", "Electrons between the atoms, as in an electride, count as an atom's unless the density has a maximum there."], "caution": "The crystal's structure or ground state is in some doubt; see the notes after the results.", "structure": {"cell": {"a": 6.963, "b": 8.003, "c": 3.993}, "sites": [["Ni", "2a", 0, 0, 0], ["Ni", "4e", 0.25, 0.25, 0], ["Ni", "4h", 0.2678, 0, 0.5], ["In", "2b", 0.5, 0, 0], ["In", "4j", 0, 0.2196, 0.5]], "relaxed_in": "r²SCAN", "starting_structure": "a calculated one from the Alexandria database"}, "values": {"mean_charges_e": {"Ni": -0.25, "In": 0.42}, "charges_of_unlike_sites_e": {"Ni1": -0.16, "Ni2": -0.26, "Ni3": -0.28, "In1": 0.35, "In2": 0.45}, "mean_basin_volumes_Å3": {"Ni": 13.0, "In": 15.4}}, "ground_state": {"method": "r²SCAN", "program": "our DFT code", "energy_above_hull_meV_per_atom": 105, "magnetic_order": "ferromagnetic", "kind_of_order_is_decided_in_this_method": false}, "notes_on_the_results": {"notes": ["The remaining notes are on the crystal's structure and ground state.", "DFT often gives a metal weak moments that the real one lacks, so this one's may not be real."]}, "run_times": {"this_property": ["Our DFT code, r²SCAN single point with Bader charges (8 atoms, 720 k-points, spin-polarised): 81 s on 16 vCPUs (Intel Xeon)."]}}